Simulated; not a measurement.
{"formula": "Ca2BiScO6", "space_group": "P2_1/c", "property": "lattice thermal conductivity", "of": {"temperature_K": 300}, "method": {"name": "the phonons' Boltzmann equation with three-phonon, four-phonon and isotope scattering, and wave-like tunnelling between branches, on forces from r²SCAN", "program": "The DFT code, phono3py 4.13 and FourPhonon 1.3, with our own scripts for the force constants", "known_error": "In our test of r²SCAN near 300 K on 44 crystals that are bonded in three dimensions, it lay typically 13% above single crystals' measured values and 50% above polycrystals', and one in ten was off by a factor of 2."}, "notes": ["The crystal is taken as perfectly ordered, and any mixing of its elements on one kind of site, as in a solid solution, would usually lower the conductivity, and greatly if their masses differ widely.", "The conductivity is a mean over directions, for the perfect lattice as it is at 0 K, whether or not that survives to this temperature.", "The force constants were fitted to the forces in 70 randomly displaced supercells, with Born charges found by perturbation theory with r²SCAN.", "The strongest bonds set the cubic forces' share, which says little of a loosely held atom.", "The carriers' medians are weighted by the heat that each mode carries, and that of the free path needn't be the product of the other two. These medians follow whichever modes still carry the heat, so more scattering can raise them.", "Branches are counted from the lowest at each wavevector.", "The phonons' mesh has 315 wavevectors, and a listed mode's share of the heat is that of all its equivalent wavevectors together. The modes nearest Γ also stand for the longer waves that the mesh misses, so their shares, and those of the lowest frequencies, depend on the mesh.", "Tunnelling between branches is in the conductivity, and is left out of the shares of the heat and of the medians.", "An element's sites are numbered in the order in which the structure lists them.", "Wavevectors q are in the reciprocal axes of the conventional cell.", "The vibrations are calculated without spin–orbit coupling, which can shift them with such heavy atoms.", "The remaining notes are on the crystal's structure and ground state.", "The gap in r²SCAN is typically 20 to 30% too narrow, by our tests."], "structure": {"cell": {"a": 5.57, "b": 5.769, "c": 9.739, "beta": 124.76}, "sites": [["Ca", "4e", 0.2655, 0.0553, 0.7502], ["Bi", "2a", 0, 0, 0], ["Sc", "2d", 0.5, 0, 0.5], ["O", "4e", 0.1396, 0.0437, 0.2495], ["O", "4e", 0.2542, 0.7001, 0.0583], ["O", "4e", 0.3605, 0.2, 0.0573]], "relaxed_in": "r²SCAN", "starting_structure": "a calculated one from the Alexandria database"}, "values": {"conductivity_W_per_m_K": 4.1, "conductivity_by_axis_W_per_m_K": {"a": 3.9, "b": 3.9, "c": 4.2}, "principal_conductivities_W_per_m_K": [3.9, 3.9, 4.5], "isotopically_pure_conductivity_W_per_m_K": 4.1, "conductivity_in_100_nm_grains_W_per_m_K": 2.9, "conductivity_by_axis_within_one_100_nm_grain_W_per_m_K": {"a": 2.9, "b": 2.8, "c": 3.0}, "frequency_below_which_heat_is_carried_in_100_nm_grains_cm-1": {"50%": 76, "90%": 255}, "percent_of_heat_by_the_lowest_three_branches_in_100_nm_grains": 65, "lattice_thermal_diffusivity_mm2_per_s": 1.6, "isochoric_heat_capacity_MJ_per_m3_K": 2.6, "heat_carriers": {"median_free_path_nm": 42, "median_speed_km_per_s": 3.3, "median_lifetime_ps": 8.7, "percent_of_heat_capacity_that_carries_half_the_heat": 0.44}, "frequency_below_which_heat_is_carried_cm-1": {"50%": 60, "90%": 208}, "percent_of_heat_by_frequency_cm-1": {"0 to 50": 31, "50 to 100": 47, "100 to 150": 7, "150 to 200": 4, "200 to 250": 3, "250 to 300": 3, "over 300": 4}, "percent_of_heat_by_branch": {"1": 27, "2": 22, "3": 26, "4": 3, "5": 3, "6": 1, "7 to 60": 17}, "modes_that_carry_the_most_heat": [{"branch": 3, "at": "q = (0, 1/7, 0)", "equivalent_wavevectors": 2, "frequency_cm-1": 57, "speed_km_per_s": 6.6, "lifetime_ps": 19, "percent_of_heat": 4.8}, {"branch": 3, "at": "q = (1/9, 0, 0)", "equivalent_wavevectors": 2, "frequency_cm-1": 52, "speed_km_per_s": 6.1, "lifetime_ps": 20, "percent_of_heat": 3.6}, {"branch": 3, "at": "q = (0, 0, 1/5)", "equivalent_wavevectors": 2, "frequency_cm-1": 55, "speed_km_per_s": 6.3, "lifetime_ps": 18, "percent_of_heat": 3.6}, {"branch": 3, "at": "q = (1/9, 0, −1/5)", "equivalent_wavevectors": 2, "frequency_cm-1": 48, "speed_km_per_s": 6.1, "lifetime_ps": 18, "percent_of_heat": 3.2}, {"branch": 1, "at": "q = (1/9, 0, −1/5)", "equivalent_wavevectors": 2, "frequency_cm-1": 28, "speed_km_per_s": 3.6, "lifetime_ps": 46, "percent_of_heat": 2.9}, {"branch": 3, "at": "q = (0, 1/7, 1/5)", "equivalent_wavevectors": 4, "frequency_cm-1": 77, "speed_km_per_s": 5.9, "lifetime_ps": 8.9, "percent_of_heat": 2.8}, {"branch": 1, "at": "q = (0, 0, 1/5)", "equivalent_wavevectors": 2, "frequency_cm-1": 29, "speed_km_per_s": 3.4, "lifetime_ps": 47, "percent_of_heat": 2.8}, {"branch": 1, "at": "q = (1/9, 0, 0)", "equivalent_wavevectors": 2, "frequency_cm-1": 30, "speed_km_per_s": 3.6, "lifetime_ps": 41, "percent_of_heat": 2.6}], "heat_capacity_weighted_anharmonic_linewidth_percent_of_frequency": 2.6, "cubic_forces_at_classical_thermal_displacements_percent_of_harmonic": 16, "four_phonon_percent_of_heat_carrying_phonons_scattering": 13, "tunnelling_percent_of_conductivity": 13}, "ground_state": {"method": "r²SCAN", "program": "dft", "energy_above_hull_meV_per_atom": 0, "magnetic_order": "none"}, "notes_on_the_results": {"notes": ["The direction of the lowest principal value lies 7° from a.", "The conductivity would be 15% higher without four-phonon scattering, and unchanged in the relaxation-time approximation.", "Our own correction for the longest sound waves, which phono3py's mesh samples poorly, gives 17% of the conductivity.", "The grains' walls are taken to scatter every phonon. The conductivity in grains includes 0.52 W/(m K) of tunnelling, which was calculated again with the walls' scattering added to the modes' widths. The values by axis within one grain include tunnelling.", "Tunnelling isn't calculated again for the mean values without four-phonon scattering and with one isotope of each element, but is held at 0.52 W/(m K).", "By the fitted force constants, the lowest optical mode at Γ is 86 cm⁻¹, moving the atoms mostly along a, with 60% of its kinetic energy on Bi, 25% on O (13% on O3) and 12% on Ca; and the lowest mode of the waves that double the cell, at q = (0, 0, 1/2), is 67 cm⁻¹, moving the atoms mostly along a, with 55% of its kinetic energy on Bi, 22% on O and 15% on Ca. A mode can be low because its atoms are heavy, so these shares needn't show which atom is held most loosely.", "A separate calculation of its harmonic spectrum, by frozen waves, found no imaginary mode at its own wavevectors."]}, "run_times": {"this_property": ["Drawing of randomly displaced supercells: 2 s on 4 vCPUs (AMD EPYC).", "r²SCAN single point, 74 runs: from 9 s (60 atoms, 2×2×2 k-mesh) to 33 s (100 atoms, 2×2×2 k-mesh) on 16 vCPUs, summing to 18 min.", "r²SCAN DFPT permittivity and Born charges with their ground state (20 atoms, 60 k-points, further k-points of its own for the field's response): 85 s on 4 vCPUs (Intel Xeon Platinum 8375C).", "phono3py and FourPhonon, phonon Boltzmann transport with three-phonon scattering and randomly sampled four-phonon processes, after a fit of force constants to given forces (20 atoms, 315 three-phonon q-points): 7.6 min on 16 vCPUs (AMD EPYC).", "Together these used 7.0 vCPU-hours."]}}